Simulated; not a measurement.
{"what": "the O 1s and Ga 2p XPS lines at a defect", "defect": "interstitial O", "place": "1.7 Å into the amorphous InGaZnO₄ from interface 2, amorphous InGaZnO₄ over amorphous SiO₂", "stack": "amorphous SiO₂ on amorphous InGaZnO₄", "series": ["XPS lines: interstitial O in a stack of amorphous SiO₂ on amorphous InGaZnO₄, by its depth at interface 2, amorphous InGaZnO₄ over amorphous SiO₂"], "model": "The clean cell has 245 atoms and is 11.0 × 11.0 Å in the plane. It repeats 14 Å of amorphous InGaZnO₄ and 12 Å of amorphous SiO₂, with no vacuum. The periodic stack has 14 Å of amorphous InGaZnO₄ and 12 Å of amorphous SiO₂, with two abrupt interfaces and no hydrogen. Both glasses were melted and quenched together, with walls to keep their cations from mixing, on the learned potential NEP89, and then annealed on the learned potential PET-MAD, while a restraint kept the layers from polarising along the normal. This one was chosen from 8 that r²SCAN relaxed, by their energies, gaps, built-in fields and odd coordinations. r²SCAN aged it by keeping whichever of 644 local disturbances lowered it, and relaxed its atoms and its period at a fixed area. The disorder of so small a cell leaves a built-in field of about 0.6 V/nm in the amorphous SiO₂, in r²SCAN. It is one model of many possible local structures.", "method": "XPS binding energies by ΔSCF in VASP 6.6.1, with plane waves to 420 eV and PAW potentials, in the screened hybrid HSE06, the meta-GGA r²SCAN and the GGA PBEsol, each self-consistent. A binding energy is the total energy with one core electron taken from one atom, less the ground state's, with the atoms held. The valence electrons relax about the hole. The hole is spherical and has no spin, and the other core electrons are frozen, so there are no multiplets, spin–orbit splittings, satellites or widths. The structures were relaxed beforehand in our DFT code's HSE06. The runs have the one k-point (¼, ¼, ¼). The electron leaves the cell, and the hole's periodic images are removed by this study's own solution of Komsa and Pasquarello's model, with the layers' calculated optical permittivities. That leaves a lone hole at its nearest interface, with the thick layer on each side going on for ever, and with any layer of under 8.5 Å between them as it is. No layer has free carriers. The defect has the lowest form that a search found near its site, from starts that were built by rule or proposed by learned potentials. It's named as it was built, and its bonds show what it became. Only a few of the added and near atoms have a hole. Most near ones were picked for a bond to an added atom or for the largest change of their potential in our DFT code, so they aren't typical. Each charge has the spin that a search for lower electronic states found in our DFT code, and keeps it with the hole. Of the charges that stayed at the defect, those given are up to three that HSE06 has lowest as the Fermi level crosses the upper half of the gap of amorphous InGaZnO₄, with the one at its top, and the neutral one of a bare O vacancy. None under −4 was tried, and those over +4 only for some impurities and added protons. The defect's own images are removed by that model too, with static permittivities, and its cell is lined up with the clean stack at the far atoms. The PAW files are Ga_d, In_d, O, Si_GW and Zn. VASP's warning from BRMIX comes once, as a charged cell's run starts from neutral atoms' densities, and is harmless there. Where mixing didn't settle, a run went on by direct minimisation, and any error from FEXCP is that first try's.", "known_errors": "Against measurements, this study's HSE06 values (r²SCAN's at metals) were off on average by 0.32 eV (28.4%) in 55 shifts of atoms at interfaces or defects (with the right sign in 50 of the 51 of 0.3 eV or more), 0.33 eV (12.1%) in 16 shifts between layers (with the right sign in 16 of the 16 of 0.3 eV or more) and 0.42 eV (42% of a typical shift of 1 eV) in 38 lines counted from another element's or from a metal's Fermi level. Our marks are 25% with nine right signs in ten for each of the first two groups, and 0.5 eV for the third. By those, the first misses. Without GeO₂'s values, whose miss led us to change Ge's PAW file, the first group was 0.29 eV (26.6%) off, and the first misses. 49 more measured values have no calculated one. A measured peak's assignment to a bonding is itself often inferred, and some were measured on another shell, as Ga's and Ge's 3d. Of the shifts in the first two groups, O's 12 were 0.50 eV (32.1%) off; Ga's 6 were 0.39 eV (55%) off, too small. As a test of the frozen core, HSE06's shifts between gas molecules were set against all-electron ΔSCF in PySCF: O 1s was, on average over 15 shifts, 0.02 eV (1%) off; Ga 2p was, on average over 2 shifts, 0.08 eV (5%) too large. In r²SCAN, a cell of twice the area moved six shifts in three clean stacks by up to 0.04 eV (4% of a shift of 1 eV), and a 4 × 4 mesh of k-points by up to 0.01. A shift between two layers includes this model's interface dipole. Its error can only be judged from the band offsets, which have the functional's own error too. In our DFT code's HSE06 its barrier for holes from amorphous InGaZnO₄ into amorphous SiO₂, as a mean over its interfaces, is 0.81 eV (51%) under one laboratory's measurement. Over this study's defects the size checks average 0.02, 0.03 and 0.07 eV at charges 0, ±1 and ±2 (about 9, 3 and 6% of the initial-state changes), though far-reaching forms have none. At ±3 and ±4, where few have one, the correction for the defect's images averages 0.4 eV (25%). No higher charge has one, so those are the least sure. ", "notes": ["With the defect in charge −2, 13 bonds beyond the defect's own atoms have formed or broken, so the changes include a rearrangement of the stack.", "A hole and its periodic images can pull an empty level under the filled ones, and the lowest state then has electrons in that level, which sudden photoemission need not put there. Where that happened or was likely, or the run didn't settle, the value is instead that of the state which direct minimisation reaches from the ground state's orbitals, with no empty bands, of which VASP warns. That is so in PBEsol for O246 in charge 0 and O95 in charge 0."], "conventions": "A shift is positive where the binding energy is higher, and counts from a layer's mean line in the clean stack: O 1s and Ga 2p from that of the amorphous InGaZnO₄. A mean line is that of the layer's regular inner atoms, with their mean initial state and the mean screening of up to three of them. A shift's initial-state part is that of the core's Kohn–Sham level in the ground state, and its final-state part is the rest, which comes from how the hole is screened. Each binding energy is calculated as a difference from the same line in a gas, and put on an absolute scale by the measured O 1s at 539.9 eV in H₂O (as given in Huang, J. Chem. Theory Comput., 20, 7990, 2024). A shift uses no measured value. The valence edge of amorphous InGaZnO₄ is its bulk's, at the layer's middle in the clean stack, in each functional's own bands, and a crystal's includes spin–orbit coupling. Its distance from this cell's last filled level is our DFT code's, with r²SCAN's for PBEsol. A measurement from the Fermi level is higher by that level's height over the edge. An IAO charge is an atom's charge in our DFT code's intrinsic atomic orbitals, in HSE06, without the hole. Atoms keep their numbers in the clean stack. A depth counts from the plane that divides two layers, which an interface's own atoms can lie on either side of. Interface 1 is amorphous InGaZnO₄ under amorphous SiO₂. Interface 2 is amorphous InGaZnO₄ over amorphous SiO₂. Added atoms follow the last. A change is an atom's binding energy with the defect, less its own in the clean stack. Places in Å count from the defect's centre, with z across the layers. In the model of the images the defect is three Gaussian charges of either sign, at that centre and 4 Å above and below it, which add up to its own and are fitted to the far atoms' levels. A size check is what a cell of twice the area, relaxed again, would add to a line's initial-state part, going by the potential at that atom in our DFT code's HSE06. The values don't include it.", "mean_lines_of_the_clean_stack": [{"line": "Ga 2p", "layer": "amorphous InGaZnO₄", "inner_atoms": 13, "of_which_a_hole_counts_in_the_mean": 3, "shift_eV": "the zero", "Ga 2p binding energy from the valence edge of amorphous InGaZnO₄, less that of gaseous GaCl₃ from the vacuum, eV": {"HSE06": -11.17, "r²SCAN": -10.38, "PBEsol": -10.08}, "standard_deviation_of_their_initial_state_shifts_in_PBEsol_eV": 0.16, "slope_of_the_layer's_initial_state_shifts_along_z_in_PBEsol_eV_per_nm": -0.1, "part of the line that is screening by the other layers, in the continuum model, eV": 0.05}, {"line": "O 1s", "layer": "amorphous InGaZnO₄", "inner_atoms": 48, "of_which_a_hole_counts_in_the_mean": 3, "shift_eV": "the zero", "O 1s binding energy from the valence edge of amorphous InGaZnO₄, eV": {"HSE06": 527.8, "r²SCAN": 528.65, "PBEsol": 529.04}, "standard_deviation_of_their_initial_state_shifts_in_PBEsol_eV": 0.29, "slope_of_the_layer's_initial_state_shifts_along_z_in_PBEsol_eV_per_nm": -0.1, "part of the line that is screening by the other layers, in the continuum model, eV": 0.04}, {"line": "O 1s", "layer": "amorphous SiO₂", "inner_atoms": 37, "of_which_a_hole_counts_in_the_mean": 3, "shift_eV": {"HSE06": 1.6, "r²SCAN": 1.64, "PBEsol": 1.53}, "O 1s binding energy from the valence edge of amorphous InGaZnO₄, eV": {"HSE06": 529.41, "r²SCAN": 530.29, "PBEsol": 530.57}, "standard_deviation_of_their_initial_state_shifts_in_PBEsol_eV": 0.22, "slope_of_the_layer's_initial_state_shifts_along_z_in_PBEsol_eV_per_nm": 0.53, "part of the line that is screening by the other layers, in the continuum model, eV": -0.09}], "the_same_atoms_in_the_clean_stack": [{"atom": "Ga15", "place": "2.9 Å into the amorphous InGaZnO₄ from interface 2", "bonds_angstrom": {"O134": 1.816, "O218": 1.825, "O95": 1.89, "O227": 1.902}, "iao_charge": 1.02, "Ga 2p shift, eV": {"HSE06": -0.04, "r²SCAN": -0.04, "PBEsol": -0.03}, "parts_of_PBEsol's_shift_eV": {"initial_state": -0.04, "final_state": 0.01}}, {"atom": "O95", "place": "2.2 Å into the amorphous InGaZnO₄ from interface 2", "bonds_angstrom": {"Ga15": 1.89, "Zn42": 2.022, "Zn55": 2.088, "Zn59": 2.139}, "iao_charge": -1.15, "O 1s shift, eV": {"HSE06": 0.45, "r²SCAN": 0.45, "PBEsol": 0.46}, "parts_of_PBEsol's_shift_eV": {"initial_state": 0.42, "final_state": 0.04}}], "with_the_defect": [{"charge": "0", "net_spin_moment_mu_B": 0, "Fermi levels at which our DFT code's HSE06 has it lowest of the charges that stayed at the defect, in eV over the valence edge of amorphous InGaZnO₄ where that layer comes nearest, in a gap of 2.62 eV": [1.03, 2.08], "place": "1.7 Å into the amorphous InGaZnO₄ from interface 2", "new_bonds_angstrom": {"Ga15–O246": 1.87, "Zn42–O246": 2.0, "O95–O246": 1.45}, "broken_bonds_angstrom": {"Ga15–O95": 2.61, "Zn42–O95": 2.82}, "atoms_with_a_hole": [{"atom": "O246", "which": "added", "place": "1.7 Å into the amorphous InGaZnO₄ from interface 2", "bonds_angstrom": {"O95": 1.448, "Ga15": 1.873, "Zn42": 2.004}, "bond_angles_degrees": [103, 108, 140], "iao_charge": -0.55, "O 1s shift, eV": {"HSE06": 2.18, "r²SCAN": 2.1, "PBEsol": 2.05}, "parts_of_PBEsol's_shift_eV": {"initial_state": 1.48, "final_state": 0.57}, "size_check_eV": -0.01}, {"atom": "Ga15", "which": "bonded to the added O", "place": "2.9 Å into the amorphous InGaZnO₄ from interface 2", "bonds_angstrom": {"O134": 1.799, "O218": 1.822, "O246": 1.873, "O227": 1.883}, "iao_charge": 1.06, "Ga 2p shift, eV": {"HSE06": -0.06, "r²SCAN": -0.07, "PBEsol": -0.06}, "parts_of_PBEsol's_shift_eV": {"initial_state": -0.09, "final_state": 0.03}, "change_eV": {"HSE06": -0.02, "r²SCAN": -0.02, "PBEsol": -0.03}, "parts_of_PBEsol's_change_eV": {"initial_state": -0.05, "final_state": 0.02}, "size_check_eV": -0.01}, {"atom": "O95", "which": "bonded to the added O", "place": "2.5 Å into the amorphous InGaZnO₄ from interface 2", "bonds_angstrom": {"O246": 1.448, "Zn59": 1.994, "Zn55": 2.036}, "bond_angles_degrees": [101, 109, 144], "iao_charge": -0.71, "O 1s shift, eV": {"HSE06": 1.81, "r²SCAN": 1.72, "PBEsol": 1.66}, "parts_of_PBEsol's_shift_eV": {"initial_state": 1.1, "final_state": 0.56}, "change_eV": {"HSE06": 1.37, "r²SCAN": 1.27, "PBEsol": 1.2}, "parts_of_PBEsol's_change_eV": {"initial_state": 0.68, "final_state": 0.52}, "size_check_eV": -0.01}], "near_atoms_angstrom": {"O246": [0.0, 0.0, 0.0], "O95": [1.16, 0.35, 0.79], "Ga15": [-1.02, 1.17], "Zn42": [-0.26, 1.41, -1.4], "Zn55": [0.28, 1.33, 2.35], "O75": [-2.13, 1.6, -0.89], "Zn59": [2.68, -0.83, 0.27], "O222": [1.67, -2.1, -0.98], "O227": [-1.16, -0.08, 2.78], "O218": [-0.15, -2.59, 1.58], "O134": [-2.65, -1.42, 0.5], "O71": [-0.77, 0.46, -3.06], "O204": [-0.59, 2.85, 1.4], "O198": [0.95, 2.97, -1.24], "Si152": [1.68, -2.18, -2.59], "O119": [2.6, -2.16, 1.75], "Si154": [-1.03, -1.09, -3.5]}, "PBEsol's initial-state changes of the near atoms' lines, with no hole, eV": {"O95 1s": 0.68, "Ga15 2p": -0.05, "Zn42 2p": -0.03, "Zn55 2p": -0.19, "O75 1s": -0.14, "Zn59 2p": -0.31, "O222 1s": -0.2, "O227 1s": 0.13, "O218 1s": 0.03, "O134 1s": -0.04, "O71 1s": -0.04, "O204 1s": -0.01, "O198 1s": 0.12, "Si152 2p": -0.03, "O119 1s": 0.0, "Si154 2p": 0.01}}, {"charge": "−2", "net_spin_moment_mu_B": 0, "Fermi levels at which our DFT code's HSE06 has it lowest of the charges that stayed at the defect, in eV over the valence edge of amorphous InGaZnO₄ where that layer comes nearest, in a gap of 2.62 eV": [2.09, 2.62], "place": "1.8 Å into the amorphous InGaZnO₄ from interface 2", "new_bonds_angstrom": {"Ga4–O225": 2.13, "Ga6–O213": 2.04, "Ga8–O211": 1.93, "Ga10–O218": 1.93, "Ga15–O246": 1.9, "In29–O246": 2.01, "Zn43–O246": 1.88, "Zn45–O140": 2.13, "Zn46–O218": 2.22, "Zn51–O103": 2.17}, "broken_bonds_angstrom": {"Ga4–O79": 3.15, "Ga8–O103": 2.81, "In27–O225": 3.0, "In29–O218": 3.01, "In34–O199": 2.6, "Zn43–O87": 3.72}, "atoms_with_a_hole": [{"atom": "O246", "which": "added", "place": "1.8 Å into the amorphous InGaZnO₄ from interface 2", "bonds_angstrom": {"Zn43": 1.883, "Ga15": 1.899, "In29": 2.012}, "bond_angles_degrees": [93, 117, 149], "iao_charge": -1.02, "O 1s shift, eV": {"HSE06": -1.47, "r²SCAN": -1.4, "PBEsol": -1.35}, "parts_of_PBEsol's_shift_eV": {"initial_state": -1.67, "final_state": 0.32}}, {"atom": "Ga15", "which": "bonded to the added O", "place": "3.0 Å into the amorphous InGaZnO₄ from interface 2", "bonds_angstrom": {"O134": 1.87, "O218": 1.881, "O246": 1.899, "O95": 1.935, "O227": 2.042}, "iao_charge": 0.96, "Ga 2p shift, eV": {"HSE06": -1.15, "r²SCAN": -1.12, "PBEsol": -1.05}, "parts_of_PBEsol's_shift_eV": {"initial_state": -1.14, "final_state": 0.09}, "change_eV": {"HSE06": -1.12, "r²SCAN": -1.07, "PBEsol": -1.03}, "parts_of_PBEsol's_change_eV": {"initial_state": -1.1, "final_state": 0.07}}, {"atom": "O95", "which": "2.9 Å from the defect's centre", "place": "2.2 Å into the amorphous InGaZnO₄ from interface 2", "bonds_angstrom": {"Ga15": 1.935, "Zn42": 1.983, "Zn55": 2.067, "Zn59": 2.093}, "iao_charge": -1.18, "O 1s shift, eV": {"HSE06": -0.22, "r²SCAN": -0.17, "PBEsol": -0.14}, "parts_of_PBEsol's_shift_eV": {"initial_state": -0.23, "final_state": 0.09}, "change_eV": {"HSE06": -0.67, "r²SCAN": -0.62, "PBEsol": -0.59}, "parts_of_PBEsol's_change_eV": {"initial_state": -0.65, "final_state": 0.06}}], "near_atoms_angstrom": {"O246": [0.0, 0.0, 0.0], "Zn43": [-1.67, 0.2, -0.85], "Ga15": [-0.31, 1.44, 1.2], "In29": [1.69, -1.06, 0.25], "O134": [-2.11, 1.34, 0.7], "O218": [0.45, 0.4, 2.56], "O222": [2.41, 0.26, -1.24], "O95": [0.97, 2.7, 0.46], "O115": [0.55, -2.66, 1.4], "O211": [-2.5, -1.5], "O99": [0.56, 0.26, -3.21], "O119": [2.91, 0.47, 1.49], "In33": [-0.49, -1.42, 2.95], "Zn59": [2.82, 1.83, 0.04], "O213": [1.59, -2.82, -1.06], "O138": [-2.01, 0.94, -2.62], "Si152": [2.14, 0.08, -2.8]}, "PBEsol's initial-state changes of the near atoms' lines, with no hole, eV": {"Zn43 2p": -0.66, "Ga15 2p": -1.1, "In29 3d": -0.81, "O134 1s": -1.05, "O218 1s": -0.74, "O222 1s": -0.92, "O95 1s": -0.65, "O115 1s": -0.48, "O211 1s": 0.99, "O99 1s": -0.41, "O119 1s": -0.59, "In33 3d": -0.18, "Zn59 2p": -0.58, "O213 1s": -0.13, "O138 1s": -0.39, "Si152 2p": -0.6}}], "agreement_of_the_functionals_on_the_changes": {"margin": 0.1, "all methods": {"on_each_atom's_sign": {"agree": 3, "disagree": 0, "too_close_to_tell": 1}, "on_each_pair's_order": {"agree": 6, "disagree": 0}}, "r²SCAN against HSE06": {"on_each_atom's_sign": {"agree": 3, "disagree": 0, "too_close_to_tell": 1}, "on_each_pair's_order": {"agree": 6, "disagree": 0}, "mean_difference": 0.0, "mean_absolute_difference_as_percent_of_the_mean_size": 6.3, "mean_absolute_difference_in_changes_between_atoms_as_percent_of_their_mean_size": 6.2}, "PBEsol against HSE06": {"on_each_atom's_sign": {"agree": 3, "disagree": 0, "too_close_to_tell": 1}, "on_each_pair's_order": {"agree": 6, "disagree": 0}, "mean_difference": -0.0025, "mean_absolute_difference_as_percent_of_the_mean_size": 11.0, "mean_absolute_difference_in_changes_between_atoms_as_percent_of_their_mean_size": 10.7}}, "median minutes for one hole on 32 CPUs, with each functional starting from the last one's orbitals": {"PBEsol": 6.5, "r²SCAN": 7.1, "HSE06": 69.7}, "run_times": ["single points of the ground state in VASP, in PBEsol, then r²SCAN, then HSE06, 3 runs (245 to 246 atoms): 4,713 to 6,962 s each on 32 vCPUs (AMD EPYC, Intel Xeon).", "single points with a core hole in VASP, in PBEsol, then r²SCAN, then HSE06, 17 runs (245 to 246 atoms): 3,891 to 8,975 s each on 32 vCPUs (AMD EPYC, Intel Xeon).", "single points with a core hole and no empty bands in VASP, from PBEsol's ground state, in PBEsol, 2 runs (246 atoms): 583 to 612 s each on 32 vCPUs (AMD EPYC)."]}